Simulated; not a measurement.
{"formula": "Y8GaGe5", "space_group": "I-4", "property": "orbital make-up of the electronic states", "method": {"name": "r²SCAN, with Löwdin's projections of the states", "program": "our DFT code", "known_error": "In our tests on 61 crystals, our DFT code and VASP agreed within 0.05 eV on a centre and 1 point on a share nine times in ten, but another choice of orbitals often changes a share by 10 to 60% of itself, and typically moves a centre by 0.1 eV, or by 0.3 for an early metal's d and 0.7 for a metal's p."}, "notes": ["Our DFT code projects the states on free atoms' orbitals, made orthogonal by Löwdin's method, and our own script averages over energy, so counts and shares are approximate.", "A shell's centre is the mean energy of the middle 80% of its filled states, over all its element's atoms, and its marks are the means around their 10% and 90% points. Its count includes its share of the bonds, so a formally empty shell has one too.", "Energies are from the Fermi level, and states are counted down to −17 eV. A shell may have gaps between its marks, so its centre is a mean and needn't be a level. Weight in a distant band can pull a mark far out, and the centre too.", "Densities of states are of both spins, and are converged to about 5%, except beside narrow peaks and in dips. Those at the Fermi level are averaged over about 0.1 eV, so beside a steep edge they take in its tail.", "The rest of the states lies in shells that aren't named, such as most elements' outer s, or in no orbital, as between the atoms. Most metals' empty p shells aren't projected on, so their neighbours' counts and shares take in part of that weight.", "The d shell of Y is wide enough to take in part of the neighbours' states, so its weight in the filled states and at the Fermi level can be too high."], "values": {"filled_shells": {"Y 4d": {"electrons_per_atom": 1.9, "centre_eV": -1.76, "lower_mark_eV": -6.3, "upper_mark_eV": -0.3}, "Ga 4s": {"electrons_per_atom": 1.2, "centre_eV": -5.85, "lower_mark_eV": -5.9, "upper_mark_eV": -4.1}, "Ga 4p": {"electrons_per_atom": 2.5, "centre_eV": -1.01, "lower_mark_eV": -2.9, "upper_mark_eV": -0.1}, "Ge 4s": {"electrons_per_atom": 1.4, "centre_eV": -7.92, "lower_mark_eV": -8.5, "upper_mark_eV": -6.7}, "Ge 4p": {"electrons_per_atom": 3.2, "centre_eV": -1.66, "lower_mark_eV": -3.1, "upper_mark_eV": -0.6}}, "states_at_the_fermi_level_per_eV_per_atom": 0.52, "mean_states_per_eV_per_atom_in_ranges_from_the_fermi_level": {"−1.5 to 0 eV": 0.86, "−0.3 to 0 eV": 0.62, "0 to 0.3 eV": 0.2, "0 to 1.5 eV": 0.55}, "shares_at_the_fermi_level_percent": {"Y 4d": 53, "Ga 4p": 22, "Ge 4p": 20, "Ge 4s": 1, "the rest": 4}, "states_at_the_fermi_level_per_eV_per_atom_of_its_element": {"Y 4d": 0.49, "Ga 4s": 0.012, "Ga 4p": 1.62, "Ge 4s": 0.012, "Ge 4p": 0.29}}, "structure": {"cell": {"a": 8.858, "c": 8.861}, "sites": [["Y", "8g", 0.0652, 0.3172, 0.9407], ["Y", "8g", 0.0661, 0.1858, 0.3105], ["Ga", "2a", 0, 0, 0], ["Ge", "2c", 0, 0.5, 0.25], ["Ge", "8g", 0.1259, 0.2497, 0.6257]], "relaxed_in": "r²SCAN", "starting_structure": "a calculated one from the Alexandria database"}, "ground_state": {"method": "r²SCAN", "program": "our DFT code", "energy_above_hull_meV_per_atom": 34, "magnetic_order": "none"}, "notes_on_the_results": {"notes": ["Within 1.5 eV of the Fermi level the density of states, per eV and atom and averaged over about 0.1 eV, is highest (1.25) at the lower end of that range. Within 1.5 eV of the Fermi level it is lowest (0.038) at +0.45 eV."]}, "run_times": {"this_property": ["Our DFT code, r²SCAN single point with density of states (14 atoms, 6×6×6 k-mesh, 11×11×11 k-mesh for the density of states): 94 s on 16 vCPUs (AMD EPYC)."]}}